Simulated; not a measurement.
{"property": "formation energy and charge levels of a defect in a 2D semiconductor or insulator", "host": "monolayer WSe₂ (2H) under 2% biaxial compression", "formula": "WSe2", "defect": "an adatom of Ti", "symbol": "Ti_ad", "series": ["Adatoms on monolayer WSe₂ under 2% biaxial compression, with what is put in changing", "Ti_ad in monolayer WSe₂, with the biaxial strain changing"], "method": "Plane-wave PAW DFT in our DFT code, on a free-standing monolayer that repeats only in its plane, with no symmetry and no vibrations. r²SCAN+rVV10 made 117 rough relaxations in a cell of 48 sites at one k-point, from different sites, remade bonds, random moves and net spins, and from the lowest neutral shapes among 120 relaxations in the learned potential PET-MAD and in another. r²SCAN+rVV10 relaxed the lowest few at each charge in the main cell of 108 sites at Γ, and HSE06, which has no dispersion here, relaxed the lowest few of those, and each charge's shape at the next. r²SCAN+rVV10 also tried HSE06's lowest. rev-vdW-DF2 relaxed only r²SCAN+rVV10's lowest, or failing that HSE06's. Each of these three functionals has its own lattice, which is strained and held. Forces were brought under 0.025 eV/Å. The charges from −2 to +2 were tried. The screened hybrid is a single point on HSE06's structure. It is r²SCAN with a share of exact exchange that follows the sheet's calculated screening, from 7% at short range to 100% at long range. Spin–orbit coupling is only in the values that name it, which are single points with any moment along the normal. Each listed charge's lowest state in the main cell was tested by our DFT code's search for lower electronic states. A charged cell is corrected to a lone defect by our own form of the dielectric-slab correction (after Komsa and others, Phys. Rev. X 4, 031044), with r²SCAN+rVV10's static polarisabilities and the far atoms' potentials.", "lab_check_and_known_error": "This kind missed its lab check for levels, sites and ionisation energies, and passed it for the type of doping. The levels were measured by tunnelling in Mo and W dichalcogenides on substrates, while these sheets are free, and are themselves uncertain by 0.1 to 0.35 eV. With spin–orbit shifts added, HSE06's one-electron levels missed 21 measured depths by 0.30 eV on average (14% of the gap, against a mark of 10%), mostly by being shallower, and ordered 87% of clearly different pairs rightly. Its charge transition levels missed 12 by 0.29 eV (15%), the screened hybrid's by 0.27 (14%), and both ordered only 55% rightly. HSE06 had the measured type of doping in 24 of 26 cases, and the site, shape or spin in 10 of 14, some of them measured on thicker crystals, and two hosts' ionisation energies missed by 3% on average. Before doubtful measurements were set aside those were 25 of 29, 10 of 15 and, for three hosts, 6%. No formation energy was checked against a measurement. In r²SCAN+rVV10, and mostly in Mo and W dichalcogenides, a cell about twice as large moved formation energies and levels by 0.02 eV on average (under 1% of the mean energy or gap), though a shallow carrier's can move by 0.2. In that functional VASP repeated 49 formation energies to 0.02 eV on average (0.7% of their mean size), and 99 levels to under 0.01 eV (0.3% of the gap). In 59 cases from across this kind, a search with three times the starts found an HSE06 state that was over 0.1 eV lower (4% of a typical gap) at 10 of 195 charges, by up to 0.85 eV, though at none in a Mo or W dichalcogenide.", "definitions": "A defect counts as named while its guests stay near their sites and no other atom leaves its own by most of a bond. Other defects of the same atoms, such as swaps, weren't searched in full. Charge transition levels are thermodynamic, between the lowest shapes and spins found at each charge, and include the weakly screened energy of charging a sheet in vacuum. Of the band gaps, only the screened hybrid's and G₀W₀'s have that energy too, so a level just beyond another method's edge (a negative depth) can be inside a free sheet's gap. The screened hybrid's depths can be a few tenths of an eV too large, as its gap is mostly wider than G₀W₀'s and lacks spin–orbit coupling. A substrate or a dielectric would narrow the gap, and make donors and acceptors shallower. A carrier spreads over the cell if its mean weight on the outer half of the atoms is over 60% of that on all. A charge that is only such a carrier isn't counted, and a method that doesn't hold a charge has no value for its levels. A defect that is positive at mid-gap acts as a donor, and one that is negative as an acceptor, while a neutral one may still be a deep trap. There two charges are given where a level lies within 0.1 eV, and a neutral defect's spread carrier counts as given up. The screening length is 2π times the in-plane polarisability. One-electron levels are Kohn–Sham eigenvalues above that method's valence band, aligned by the far atoms with no charge correction. They're among the ten bands on either side of the last filled one, less those that spread over the cell. Without spin or spin–orbit coupling each holds two electrons. HSE06's solid reservoirs have r²SCAN+rVV10's cells, which are scaled to its own minimum unless they hold layers, chains or molecules. In a limit that is rich in one of the host's elements, the monolayer sets the other's, and no further compound is considered. A method in which the monolayer is unstable against its elements has no such limits. Heights count from the bent sheet, and nearest atoms are in Å from the defect's middle, with z along the normal. Moments are Hirshfeld's. A small v is a vacancy.", "notes": ["In HSE06 and r²SCAN+rVV10 neutral Ti_ad is metastable, since the same atoms are lower as another defect, which is described at the end. No barrier between them was calculated, and no other neutral value is of that form.", "At the charge -2, HSE06 didn't hold a further electron at the defect.", "In the screened hybrid the charge -1 is stable over less than 0.15 eV, which is within the method's error."], "host_values": {"lattice_constants_Å": {"HSE06": [3.221], "r²SCAN+rVV10": [3.233], "rev-vdW-DF2": [3.238]}, "bonds_in_HSE06_Å": {"W–Se": [2.51]}, "band_gap_eV": {"HSE06": 2.15, "screened hybrid": 2.67, "r²SCAN+rVV10": 1.77, "rev-vdW-DF2": 1.55, "r²SCAN+rVV10 with spin–orbit coupling": 1.42}, "valence_band_from_the_vacuum_eV": {"HSE06": -5.4, "screened hybrid": -5.7, "r²SCAN+rVV10": -5.26, "rev-vdW-DF2": -5.24, "r²SCAN+rVV10 with spin–orbit coupling": -5.03}, "static_screening_length_in_r²SCAN+rVV10_Å": 43.5, "formation_energy_eV_per_formula_unit": {"HSE06": -1.9, "r²SCAN+rVV10": -1.58, "rev-vdW-DF2": -1.44}}, "formation_energy_when_neutral_eV": {"caution": "Some of these results are doubtful; see the notes after them.", "from hcp Ti": {"HSE06": 3.12, "r²SCAN+rVV10": 3.34, "rev-vdW-DF2": 3.63}, "notes_on_the_results": {"caution": ["At the charge 0 the same atoms were 1.1 eV lower as another defect, in HSE06, which isn't counted."]}}, "energy_released_as_the_free_neutral_atom_joins_the_sheet_eV": {"HSE06": 0.97, "r²SCAN+rVV10": 1.53, "rev-vdW-DF2": 1.77}, "charge_with_the_Fermi_level_at_mid_gap": {"HSE06": "+1", "screened hybrid": "+1 or 0", "r²SCAN+rVV10": "+1 or 0", "rev-vdW-DF2": "0"}, "charges_stable_within_the_gap": {"HSE06": [1, 0], "screened hybrid": [2, 1, 0, -1]}, "charge_transition_levels": [{"transition": "(+2/+1)", "from_the_vacuum_eV": {"HSE06": -5.46, "screened hybrid": -5.52, "r²SCAN+rVV10": -5.55, "rev-vdW-DF2": -5.61, "r²SCAN+rVV10 with spin–orbit coupling": -5.54}, "above_the_valence_band_eV": {"HSE06": -0.05, "screened hybrid": 0.18, "r²SCAN+rVV10": -0.28, "rev-vdW-DF2": -0.37, "r²SCAN+rVV10 with spin–orbit coupling": -0.51}, "below_the_conduction_band_eV": {"HSE06": 2.21, "screened hybrid": 2.49, "r²SCAN+rVV10": 2.05, "rev-vdW-DF2": 1.92, "r²SCAN+rVV10 with spin–orbit coupling": 1.93}}, {"transition": "(+1/0)", "caution": "Some of these results are doubtful; see the notes after them.", "from_the_vacuum_eV": {"HSE06": -4.15, "screened hybrid": -4.3, "r²SCAN+rVV10": -4.36, "rev-vdW-DF2": -4.56, "r²SCAN+rVV10 with spin–orbit coupling": -4.36}, "above_the_valence_band_eV": {"HSE06": 1.25, "screened hybrid": 1.4, "r²SCAN+rVV10": 0.91, "rev-vdW-DF2": 0.67, "r²SCAN+rVV10 with spin–orbit coupling": 0.67}, "below_the_conduction_band_eV": {"HSE06": 0.9, "screened hybrid": 1.26, "r²SCAN+rVV10": 0.86, "rev-vdW-DF2": 0.87, "r²SCAN+rVV10 with spin–orbit coupling": 0.76}, "notes_on_the_results": {"caution": ["At the charge 0 the same atoms were 1.1 eV lower as another defect, in HSE06, which isn't counted."]}}, {"transition": "(0/-1)", "caution": "Some of these results are doubtful; see the notes after them.", "from_the_vacuum_eV": {"HSE06": -2.97, "screened hybrid": -3.11, "r²SCAN+rVV10": -3.29, "rev-vdW-DF2": -3.61, "r²SCAN+rVV10 with spin–orbit coupling": -3.3}, "above_the_valence_band_eV": {"HSE06": 2.43, "screened hybrid": 2.59, "r²SCAN+rVV10": 1.97, "rev-vdW-DF2": 1.63, "r²SCAN+rVV10 with spin–orbit coupling": 1.72}, "below_the_conduction_band_eV": {"HSE06": -0.28, "screened hybrid": 0.08, "r²SCAN+rVV10": -0.2, "rev-vdW-DF2": -0.08, "r²SCAN+rVV10 with spin–orbit coupling": -0.3}, "notes_on_the_results": {"caution": ["At the charge 0 the same atoms were 1.1 eV lower as another defect, in HSE06, which isn't counted."]}}], "agreement_of_the_methods": "HSE06, r²SCAN+rVV10 and rev-vdW-DF2 agree on the sign of the formation energy from the elements, and span 0.51 eV, or 14% of the largest. HSE06, screened hybrid, r²SCAN+rVV10 and rev-vdW-DF2 disagree on its charge at mid-gap, though a level lies close to there. From the vacuum, the 4 functionals' (+2/+1) levels span 0.15 eV, or 7% of HSE06's gap. From the vacuum, the 4 functionals' (+1/0) levels span 0.41 eV, or 19% of HSE06's gap. From the vacuum, the 4 functionals' (0/-1) levels span 0.64 eV, or 30% of HSE06's gap.", "states": [{"charge": 2, "method": "HSE06", "net_spin_μB": 2, "structure": "One Ti lies 1.61 Å beyond the sheet's outer plane of atoms, in line with a site of W along the normal, with 3 Se at 2.53 Å and 1 W at 3.26 Å.", "largest_moments_μB": ["Ti 1.84"], "Bader_charges_e": ["Ti +1.35"], "one_electron_levels_in_the_gap_eV": {"HSE06": ["1.27: up, empty, 42% on Ti, 32% on Se, 26% on W", "1.46 (×2): up, empty, 52% on Ti, 24% on Se, 24% on W", "1.65: up, empty, 85% on Ti, 8% on Se, 7% on W", "1.64: down, empty, 38% on Se, 38% on W, 24% on Ti", "1.77 (×2): down, empty, 38% on Se, 38% on W, 24% on Ti", "1.90 (×2): down, empty, 45% on W, 40% on Se, 15% on Ti"], "r²SCAN+rVV10 with spin–orbit coupling": ["0.47: empty", "0.65: empty", "0.69: empty", "1.01 (×2): empty", "1.05: empty", "1.12: empty", "1.17: empty", "1.29: empty"]}, "charge_correction_eV": 3.57, "nearest_atoms": ["Ti 0.00 0.00 3.35", "Se 0.00 1.94 1.73", "Se -1.68 -0.97 1.73", "Se 1.68 -0.97 1.73", "W 0.00 0.00 0.08"]}, {"charge": 1, "method": "HSE06", "net_spin_μB": 3, "structure": "One Ti lies 1.81 Å beyond the sheet's outer plane of atoms, in line with a site of W along the normal, with 3 Se at 2.62 Å and 1 W at 3.50 Å.", "largest_moments_μB": ["Ti 2.52", "Se 0.08", "Se 0.08", "Se 0.08"], "Bader_charges_e": ["Ti +0.98"], "one_electron_levels_in_the_gap_eV": {"HSE06": ["0.49 (×2): up, filled, 74% on Ti, 13% on Se, 12% on W", "0.52: up, filled, 82% on Ti, 11% on Se, 8% on W", "1.74: up, empty, 36% on Ti, 32% on Se, 32% on W", "2.00: down, empty, 46% on W, 45% on Se, 8% on Ti"], "r²SCAN+rVV10 with spin–orbit coupling": ["0.08: filled", "0.13: filled", "0.60: filled", "1.23: empty", "1.26: empty", "1.33 (×2): empty"]}, "charge_correction_eV": 0.96, "nearest_atoms": ["Ti 0.00 0.00 3.51", "Se 0.00 1.89 1.70", "Se 1.64 -0.95 1.70", "Se -1.64 -0.94 1.70", "W 0.00 0.00 0.01"]}, {"charge": 0, "method": "HSE06", "net_spin_μB": 4, "structure": "One Ti lies 1.91 Å beyond the sheet's outer plane of atoms, in line with a site of W along the normal, with 3 Se at 2.67 Å and 1 W at 3.60 Å.", "largest_moments_μB": ["Ti 2.86", "W 0.12", "Se 0.10", "Se 0.10", "Se 0.10", "W 0.06", "W 0.06"], "Bader_charges_e": ["Ti +0.69"], "one_electron_levels_in_the_gap_eV": {"HSE06": ["0.82: up, filled, 87% on Ti, 8% on Se, 5% on W", "0.95 (×2): up, filled, 74% on Ti, 14% on Se, 12% on W", "1.54: up, filled, 39% on Ti, 31% on Se, 30% on W"], "r²SCAN+rVV10 with spin–orbit coupling": ["0.74 (×2): filled", "0.92: filled", "1.05: filled"]}, "nearest_atoms": ["Ti 0.00 0.00 3.62", "Se 0.00 1.88 1.72", "Se 1.62 -0.94 1.71", "Se -1.63 -0.94 1.72", "W 0.00 0.00 0.02"], "next_states_found": [{"higher_by_eV": {"HSE06": 0.18}, "net_spin_μB": 4, "structure": "One Ti lies 2.12 Å beyond the sheet's outer plane of atoms, in a hollow, with 3 Se at 2.80 Å."}]}, {"charge": -1, "method": "HSE06", "net_spin_μB": 5, "structure": "One Ti lies 1.60 Å beyond the sheet's outer plane of atoms, in line with a site of W along the normal, with 3 Se at 2.49 Å and 1 W at 3.24 Å.", "largest_moments_μB": ["Ti 2.59", "W 0.50", "Se 0.17", "Se 0.16", "Se 0.16", "W 0.11", "W 0.11"], "Bader_charges_e": ["Ti +0.78"], "one_electron_levels_in_the_gap_eV": {"HSE06": ["0.56 (×2): up, filled, 67% on Ti, 17% on W, 16% on Se", "1.52: up, filled, 36% on Ti, 33% on Se, 32% on W", "1.67 (×2): up, filled, 36% on Se, 35% on W, 29% on Ti"], "r²SCAN+rVV10 with spin–orbit coupling": ["0.72 (×2): filled", "1.05: filled", "1.14: filled", "1.22: filled"]}, "charge_correction_eV": 0.77, "nearest_atoms": ["Ti 0.00 0.00 3.34", "Se 0.00 1.96 1.80", "Se 1.69 -0.98 1.80", "Se -1.70 -0.98 1.80", "W 0.00 0.00 0.10"]}], "lowest_neutral_shapes_of_the_search": [{"method": "r²SCAN+rVV10, roughly, in the small cell", "above_the_lowest_eV": 0.0, "net_spin_μB": 4, "structure": "One Ti lies 1.85 Å beyond the sheet's outer plane of atoms, in line with a site of W along the normal, with 3 Se at 2.63 Å and 1 W at 3.52 Å."}, {"method": "r²SCAN+rVV10, roughly, in the small cell", "above_the_lowest_eV": 0.22, "net_spin_μB": 4, "structure": "One Ti lies 2.07 Å beyond the sheet's outer plane of atoms, in a hollow, with 3 Se at 2.73 and 2.79 (×2) Å."}, {"method": "r²SCAN+rVV10, roughly, in the small cell", "above_the_lowest_eV": 0.78, "net_spin_μB": 2, "structure": "One Ti lies 1.18 Å beyond the sheet's outer plane of atoms, in a hollow, with 3 Se at 2.36 Å and 3 W at 3.33 (×2) and 3.39 Å."}], "the_same_neutral_atoms_as_another_defect": {"lower_by_eV": {"HSE06": 1.14, "r²SCAN+rVV10": 1.4}, "method": "HSE06", "net_spin_μB": 0, "structure": "One Se lies 2.32 Å outwards and 0.46 Å sideways from a site of Se, with 1 Ti at 2.23 Å. From it, that site's other neighbours are 3 W at 4.22 and 4.58 (×2) Å. One Ti lies 0.43 Å outwards and 0.73 Å sideways from a site of Se, with 5 Se at 2.23, 2.60 (×2) and 3.29 (×2) Å and 4 W at 2.72 (×2), 3.24 and 3.63 Å."}, "run_times": ["r²SCAN+rVV10 single point in our DFT code (48 atoms): 22 s on 4 vCPUs (AMD EPYC).", "r²SCAN+rVV10 rough relaxations of the search, up to eight in turn, in our DFT code, 19 runs (49 atoms): 387 to 9,949 s each on 4 vCPUs (AMD EPYC, Intel Xeon).", "relaxations with a learned potential, and not DFT (49 atoms): 9 s on one shared H100.", "relaxations with the learned potential PET-MAD, and not DFT (49 atoms): 112 s on 16 vCPUs (AMD EPYC).", "r²SCAN+rVV10 single point in our DFT code, 6 runs (108 to 109 atoms): 87 to 228 s each on 16 vCPUs (AMD EPYC 9755, Intel Xeon, Intel Xeon 6975P-C, Intel Xeon Platinum 8488C).", "r²SCAN+rVV10 relaxation in our DFT code, 16 runs (109 atoms): 79 to 596 s each on 16 vCPUs (AMD EPYC, AMD EPYC 9755, Intel Xeon).", "HSE06 single point in our DFT code (108 atoms): 206 s on 16 vCPUs (Intel Xeon).", "HSE06 relaxation in our DFT code, 11 runs (109 atoms): 14 to 77 s each on one H100.", "r²SCAN+rVV10 search for a lower electronic state in our DFT code, 5 runs (109 atoms): 321 to 585 s each on 16 vCPUs (AMD EPYC, AMD EPYC 9755).", "HSE06 search for a lower electronic state in our DFT code, 5 runs (109 atoms): 41 to 74 s each on one H100.", "screened hybrid single point in our DFT code (108 atoms): 26 s on one H100.", "screened hybrid single point with a search for a lower electronic state in our DFT code, 4 runs (109 atoms): 114 to 151 s each on one H100.", "rev-vdW-DF2 single point in our DFT code (108 atoms): 39 s on 16 vCPUs (Intel Xeon).", "rev-vdW-DF2 relaxation with a search for a lower electronic state in our DFT code, 4 runs (109 atoms): 251 to 721 s each on 16 vCPUs (AMD EPYC 9755).", "r²SCAN+rVV10 spin–orbit single point in our DFT code (108 atoms): 21 s on one H100.", "r²SCAN+rVV10 spin–orbit single point with a search for a lower electronic state in our DFT code, 4 runs (109 atoms): 34 to 66 s each on one H100."]}